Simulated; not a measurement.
{"formula": "CaMg2Pd3", "space_group": "P4/mmm", "property": "orbital make-up of the electronic states", "method": {"name": "r²SCAN, with Löwdin's projections of the states", "program": "our DFT code", "known_error": "In our tests on 61 crystals, our DFT code and VASP agreed within 0.05 eV on a centre and 1 point on a share nine times in ten, but another choice of orbitals often changes a share by 10 to 60% of itself, and typically moves a centre by 0.1 eV, or by 0.3 for an early metal's d and 0.7 for a metal's p."}, "notes": ["Our DFT code projects the states on free atoms' orbitals, made orthogonal by Löwdin's method, and our own script averages over energy, so counts and shares are approximate.", "A shell's centre is the mean energy of the middle 80% of its filled states, over all its element's atoms, and its marks are the means around their 10% and 90% points. Its count includes its share of the bonds, so a formally empty shell has one too.", "Energies are from the Fermi level, and states are counted down to −12 eV. A shell may have gaps between its marks, so its centre is a mean and needn't be a level. Weight in a distant band can pull a mark far out, and the centre too.", "Densities of states are of both spins, and are converged to about 5%, except beside narrow peaks and in dips. Those at the Fermi level are averaged over about 0.1 eV, so beside a steep edge they take in its tail.", "The empty d shell of Ca is projected on for the shares, and not for the counts.", "The d shell of Ca is wide enough to take in part of the neighbours' states, so its weight at the Fermi level can be too high."], "caution": "Some of these results are doubtful; see the notes after them.", "structure": {"cell": {"a": 3.245, "c": 10.004}, "sites": [["Ca", "1a", 0, 0, 0], ["Mg", "2g", 0, 0, 0.3454], ["Pd", "1d", 0.5, 0.5, 0.5], ["Pd", "2h", 0.5, 0.5, 0.1969]], "relaxed_in": "r²SCAN", "starting_structure": "a calculated one from the Alexandria database"}, "values": {"filled_shells": {"Pd 4d": {"electrons_per_atom": 9.7, "centre_eV": -3.04, "lower_mark_eV": -4.1, "upper_mark_eV": -2.0}}, "states_at_the_fermi_level_per_eV_per_atom": 0.36, "mean_states_per_eV_per_atom_in_ranges_from_the_fermi_level": {"−1.5 to 0 eV": 0.29, "−0.3 to 0 eV": 0.37, "0 to 0.3 eV": 0.37, "0 to 1.5 eV": 0.38}, "shares_at_the_fermi_level_percent": {"Pd 4d": 22, "Ca 3d": 17, "the rest": 61}, "states_at_the_fermi_level_per_eV_per_atom_of_its_element": {"Ca 3d": 0.37, "Pd 4d": 0.16}}, "ground_state": {"method": "r²SCAN", "program": "our DFT code", "energy_above_hull_meV_per_atom": 42, "magnetic_order": "none"}, "notes_on_the_results": {"notes": ["Within 1.5 eV of the Fermi level the density of states, per eV and atom and averaged over about 0.1 eV, is highest (0.44) at the lower end of that range. Within 1.5 eV of the Fermi level it is lowest (0.23) at −0.85 eV.", "The rest of the states lies in shells that aren't named, such as most elements' outer s, or in no orbital, as between the atoms. At the Fermi level it is so large that the named shells are a poor description. Most metals' empty p shells aren't projected on, so their neighbours' counts and shares take in part of that weight."]}, "run_times": {"this_property": ["Our DFT code, r²SCAN single point with density of states, 2 runs (6 atoms, 484 k-points, 2,800-point k-mesh for the density of states): 24 to 25 s each on 4 vCPUs (AMD EPYC).", "Of these, the runs added for the analysis of the shells (methods run: r²SCAN) used 96 vCPU-seconds.", "Of these, the runs added for the analysis of the Fermi level (methods run: r²SCAN) used 1.7 vCPU-minutes.", "A calculation may also rest on runs that weren't added for it."]}}